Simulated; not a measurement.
{"material": "amorphous Y₀.₉Si₀.₁O₁.₅₅ on GaSb", "family": "amorphous insulators on silicon, germanium and other cubic channels", "design": {"channel": "GaSb", "host": "Y", "guest": "Si", "share": 0.1, "nitrogen": 0}, "what": "one periodic stack of amorphous Y₀.₉Si₀.₁O₁.₅₅ and GaSb(001), with two interfaces", "formula": "Ga48Y54O105Sb40Si6", "method": "A stack is periodic, with two abrupt interfaces on GaSb(001), and has no native oxide, interlayer, hydrogen or fixed charge. Both of the channel's faces end in Ga. The insulator has just enough extra anions to take the electrons of the faces' cut bonds. The insulator was melted and quenched between the faces by the learned potential PET-MAD, with every mass set to 25 u, under restraints that keep the channel whole, its back bonds free of anions, the anions apart and the film unpolarised. Then r²SCAN relaxed it for up to about eight steps at one k-point, with the channel's inner planes held, and lined up the two sides by the potentials at their atoms. The insulator's edges are medians over 6 cells of the glass alone, which PET-MAD quenched and r²SCAN relaxed. They are from PBE0 with 1/ε∞ of exact exchange, in one snapshot of PET-MAD's zero-point and 300 K vibrations. The channel's edges are HSE06's at r²SCAN's lattice, with the valence edge raised as spin–orbit coupling raises r²SCAN's. The code is our DFT code, but for the channel's lattice and spin–orbit shift and the glass's ε∞, which are VASP's.", "check_against_measurements": {"summary": "This method failed its check, against internal photoemission from one group on 12 channels and photoemission from seven groups on silicon. Between channels, a change in the insulator's conduction edge over the channel's valence edge was 0.68 eV off (root mean square), where 0.5 was allowed and predicting no change gives 0.70. A change of insulator was 0.69 eV off for electrons, against 0.64, and 0.87 for holes, against 0.92. Without silica, both were about twice as far off as predicting no change. Against internal photoemission, the conduction edges of insulators other than silica lay 0.5 eV too low on silicon, on average, and 0.5 eV too high on germanium. Barriers for holes were 0.7 eV too high on average, and Al₂O₃'s and HfO₂'s on silicon 0.9 to 2.3 eV too high. Nine of the alloy channels weren't compared, SiGe among them. The channel's gap, which the barrier for electrons subtracts, is unchecked, as are the density, the permittivity and the bonds.", "properties": {}}, "caveats": ["The potential feels no long-range field, and it sets where the ions near the interface end up, and so the interface's dipole. Melting eight pairs again in r²SCAN moved their mean barriers by up to 0.7 eV, and the standard errors leave that out.", "A stack has a gap if r²SCAN gives it over 0.3 eV at its one k-point. The others are averaged in, and the mean is unsound if they are the majority.", "By our own rule, a cell is partly crystallised if its cations' strongest Bragg peak is over half a perfect crystal's. Glassy ones have 0.15 to 0.4 of it, and some lie between.", "The hybrid's gaps of these glasses can miss those of real films by about 2 eV either way. Silica's is 9.9 eV against a measured 8.9 (Afanas'ev and Stesmans, 2000)."], "this_stack": {"electron_barrier_ev": 2.546, "hole_barrier_ev": 2.963, "r2scan_gap_at_one_k_point_ev": 0.899}, "mean_of_all_stacks": {"electron_barrier_ev": 2.394, "hole_barrier_ev": 3.114, "percent_with_a_gap": 100.0}, "partly_crystallised": false, "strongest_bragg_peak_of_the_cations": 0.21, "mean_atom_of_the_channel_faces": {"bonds_to_insulator_anions": 2.062, "bonds_to_insulator_cations": 0.0, "bonds_along_the_face": 0.0, "share_with_under_four_bonds": 0.062}, "largest_force_left_ev_angstrom": 0.101, "quench_ps": 13.8, "structure_from_learned_potential": {"lattice_angstrom": [[12.272, 0.0, 0.0], [0.0, 12.272, 0.0], [0.0, 0.0, 33.865]], "sites_fractional": [["Ga", 0.0803, 0.9848, 0.4645], ["Ga", 0.2457, 0.2228, 0.4535], ["Ga", 0.0042, 0.5069, 0.4699], ["Ga", 0.3038, 0.8189, 0.4653], ["Ga", 0.5066, 0.0027, 0.4385], ["Ga", 0.6898, 0.1943, 0.4563], ["Ga", 0.5073, 0.5259, 0.4471], ["Ga", 0.7084, 0.7232, 0.4577], ["Sb", 0.1245, 0.3776, 0.4163], ["Sb", 0.3693, 0.1254, 0.4005], ["Sb", 0.14, 0.8642, 0.4054], ["Sb", 0.3639, 0.6428, 0.41], ["Sb", 0.6199, 0.3676, 0.4087], ["Sb", 0.872, 0.1144, 0.4181], ["Sb", 0.6312, 0.8631, 0.403], ["Sb", 0.8725, 0.6196, 0.4177], ["Ga", 0.995, 0.2483, 0.3676], ["Ga", 0.2465, 0.9957, 0.359], ["Ga", 0.9937, 0.7445, 0.3653], ["Ga", 0.2495, 0.5018, 0.3653], ["Ga", 0.5001, 0.2542, 0.3601], ["Ga", 0.7554, 0.0024, 0.3637], ["Ga", 0.4957, 0.7457, 0.3612], ["Ga", 0.7512, 0.4978, 0.3654], ["Sb", 0.125, 0.125, 0.3171], ["Sb", 0.375, 0.375, 0.3171], ["Sb", 0.125, 0.625, 0.3171], ["Sb", 0.375, 0.875, 0.3171], ["Sb", 0.625, 0.125, 0.3171], ["Sb", 0.875, 0.375, 0.3171], ["Sb", 0.625, 0.625, 0.3171], ["Sb", 0.875, 0.875, 0.3171], ["Ga", 0.0, 0.0, 0.2718], ["Ga", 0.25, 0.25, 0.2718], ["Ga", 0.0, 0.5, 0.2718], ["Ga", 0.25, 0.75, 0.2718], ["Ga", 0.5, 0.0, 0.2718], ["Ga", 0.75, 0.25, 0.2718], ["Ga", 0.5, 0.5, 0.2718], ["Ga", 0.75, 0.75, 0.2718], ["Sb", 0.125, 0.375, 0.2265], ["Sb", 0.375, 0.125, 0.2265], ["Sb", 0.125, 0.875, 0.2265], ["Sb", 0.375, 0.625, 0.2265], ["Sb", 0.625, 0.375, 0.2265], ["Sb", 0.875, 0.125, 0.2265], ["Sb", 0.625, 0.875, 0.2265], ["Sb", 0.875, 0.625, 0.2265], ["Ga", 0.0, 0.25, 0.1812], ["Ga", 0.25, 0.0, 0.1812], ["Ga", 0.0, 0.75, 0.1812], ["Ga", 0.25, 0.5, 0.1812], ["Ga", 0.5, 0.25, 0.1812], ["Ga", 0.75, 0.0, 0.1812], ["Ga", 0.5, 0.75, 0.1812], ["Ga", 0.75, 0.5, 0.1812], ["Sb", 0.125, 0.125, 0.1359], ["Sb", 0.375, 0.375, 0.1359], ["Sb", 0.125, 0.625, 0.1359], ["Sb", 0.375, 0.875, 0.1359], ["Sb", 0.625, 0.125, 0.1359], ["Sb", 0.875, 0.375, 0.1359], ["Sb", 0.625, 0.625, 0.1359], ["Sb", 0.875, 0.875, 0.1359], ["Ga", 0.0082, 0.992, 0.0918], ["Ga", 0.2495, 0.2509, 0.0912], ["Ga", 0.0004, 0.4985, 0.0908], ["Ga", 0.2498, 0.7514, 0.0891], ["Ga", 0.5011, 0.9997, 0.0891], ["Ga", 0.7426, 0.2567, 0.0894], ["Ga", 0.5059, 0.494, 0.0895], ["Ga", 0.7503, 0.7511, 0.0917], ["Sb", 0.1322, 0.3817, 0.0435], ["Sb", 0.3739, 0.1324, 0.045], ["Sb", 0.1294, 0.8772, 0.0418], ["Sb", 0.381, 0.6223, 0.0453], ["Sb", 0.6281, 0.3799, 0.0378], ["Sb", 0.8767, 0.1197, 0.0501], ["Sb", 0.6317, 0.8742, 0.0443], ["Sb", 0.8841, 0.6334, 0.0484], ["Ga", 0.0395, 0.2067, 0.0142], ["Ga", 0.2309, 0.0311, 0.9989], ["Ga", 0.9923, 0.7593, 0.9973], ["Ga", 0.2799, 0.4902, 0.9961], ["Ga", 0.4601, 0.2818, 0.9968], ["Ga", 0.7962, 0.9661, 0.0043], ["Ga", 0.5355, 0.718, 0.0027], ["Ga", 0.7501, 0.5396, 0.0002], ["O", 0.4334, 0.2064, 0.7365], ["Y", 0.196, 0.76, 0.6689], ["O", 0.9243, 0.401, 0.4975], ["O", 0.3747, 0.0603, 0.6497], ["Si", 0.3199, 0.2515, 0.757], ["Y", 0.3, 0.9243, 0.8436], ["O", 0.357, 0.3728, 0.9728], ["O", 0.9329, 0.0786, 0.8028], ["Si", 0.0254, 0.3188, 0.8577], ["O", 0.592, 0.6343, 0.4726], ["O", 0.1054, 0.9157, 0.663], ["O", 0.9772, 0.9715, 0.8966], ["O", 0.6196, 0.7434, 0.8243], ["O", 0.8116, 0.542, 0.8669], ["Y", 0.8182, 0.7068, 0.5558], ["O", 0.4119, 0.3666, 0.6375], ["O", 0.5806, 0.9479, 0.6458], ["Y", 0.0812, 0.3073, 0.687], ["O", 0.8261, 0.5341, 0.9534], ["O", 0.761, 0.2187, 0.8854], ["O", 0.772, 0.0344, 0.9573], ["O", 0.3447, 0.2175, 0.4948], ["Y", 0.5528, 0.5898, 0.5373], ["Y", 0.9589, 0.5818, 0.9097], ["Y", 0.2145, 0.0173, 0.6232], ["O", 0.6235, 0.2743, 0.8055], ["Y", 0.4279, 0.9069, 0.6836], ["O", 0.5034, 0.2162, 0.5722], ["Y", 0.2372, 0.5186, 0.7323], ["O", 0.5482, 0.9844, 0.7269], ["O", 0.5792, 0.0394, 0.9053], ["Y", 0.6623, 0.07, 0.6858], ["O", 0.9102, 0.3023, 0.8334], ["Y", 0.7298, 0.3749, 0.8497], ["Y", 0.8249, 0.9288, 0.7877], ["O", 0.8752, 0.3798, 0.738], ["Y", 0.5272, 0.4217, 0.785], ["O", 0.104, 0.589, 0.4974], ["O", 0.329, 0.8461, 0.6342], ["O", 0.8808, 0.58, 0.7022], ["O", 0.1639, 0.87, 0.5737], ["O", 0.2437, 0.1532, 0.7738], ["O", 0.6842, 0.4964, 0.8], ["Y", 0.7806, 0.6404, 0.8093], ["Y", 0.5557, 0.8941, 0.5219], ["Y", 0.9925, 0.235, 0.5031], ["O", 0.9842, 0.9066, 0.497], ["O", 0.6036, 0.0739, 0.4733], ["O", 0.5678, 0.5853, 0.6734], ["O", 0.8929, 0.7406, 0.8929], ["O", 0.0471, 0.4231, 0.8884], ["O", 0.1198, 0.1311, 0.9786], ["O", 0.6338, 0.6222, 0.9802], ["Y", 0.3729, 0.2256, 0.6726], ["O", 0.9296, 0.5775, 0.7736], ["O", 0.4697, 0.5003, 0.8364], ["Si", 0.5187, 0.7696, 0.918], ["O", 0.5883, 0.422, 0.5593], ["O", 0.2922, 0.3841, 0.8792], ["O", 0.0552, 0.6938, 0.9551], ["Y", 0.905, 0.1575, 0.5931], ["Y", 0.6095, 0.9223, 0.8588], ["O", 0.4111, 0.958, 0.5568], ["O", 0.1328, 0.1296, 0.4796], ["O", 0.7231, 0.4041, 0.6538], ["O", 0.8782, 0.4922, 0.6155], ["O", 0.7374, 0.1291, 0.743], ["O", 0.1272, 0.3298, 0.8274], ["Y", 0.2727, 0.2137, 0.8416], ["Y", 0.6701, 0.1599, 0.933], ["O", 0.0377, 0.2133, 0.8884], ["O", 0.461, 0.7797, 0.9604], ["Y", 0.5777, 0.1255, 0.7748], ["O", 0.5648, 0.1844, 0.6529], ["O", 0.3177, 0.6155, 0.8786], ["O", 0.7814, 0.3042, 0.5911], ["O", 0.0987, 0.648, 0.8729], ["Y", 0.8258, 0.8836, 0.9185], ["Y", 0.1046, 0.7752, 0.5203], ["O", 0.6538, 0.9862, 0.5638], ["O", 0.1443, 0.4305, 0.6389], ["O", 0.0633, 0.4618, 0.7244], ["Y", 0.4974, 0.3035, 0.5188], ["O", 0.1673, 0.0617, 0.8434], ["Y", 0.5772, 0.3324, 0.6164], ["Y", 0.3441, 0.7754, 0.5764], ["Y", 0.2007, 0.5141, 0.8438], ["Y", 0.7202, 0.8928, 0.6142], ["O", 0.4424, 0.476, 0.4952], ["O", 0.6696, 0.2863, 0.4987], ["O", 0.924, 0.7878, 0.8051], ["O", 0.2842, 0.7285, 0.511], ["O", 0.2809, 0.8696, 0.7154], ["O", 0.2186, 0.522, 0.9485], ["O", 0.5311, 0.7586, 0.5577], ["Si", 0.9351, 0.4957, 0.7353], ["O", 0.0232, 0.262, 0.5636], ["O", 0.263, 0.1851, 0.9086], ["O", 0.2399, 0.1273, 0.5732], ["Y", 0.3122, 0.5097, 0.6184], ["Y", 0.0127, 0.8573, 0.6069], ["Y", 0.0299, 0.8131, 0.8562], ["O", 0.5055, 0.2056, 0.9537], ["O", 0.4485, 0.5256, 0.7385], ["Y", 0.4528, 0.6759, 0.8381], ["Y", 0.5804, 0.8265, 0.7638], ["O", 0.2599, 0.5917, 0.7898], ["O", 0.6188, 0.4329, 0.9], ["O", 0.2468, 0.423, 0.5622], ["Y", 0.2588, 0.7707, 0.765], ["O", 0.9618, 0.9228, 0.7386], ["O", 0.2038, 0.9199, 0.4912], ["Y", 0.7655, 0.3986, 0.5344], ["O", 0.7528, 0.7828, 0.755], ["Y", 0.5029, 0.0608, 0.6006], ["O", 0.2804, 0.9913, 0.9506], ["Y", 0.411, 0.0822, 0.9193], ["Y", 0.9598, 0.7362, 0.7376], ["Y", 0.8901, 0.112, 0.8649], ["O", 0.2073, 0.6546, 0.6117], ["O", 0.7314, 0.8085, 0.5038], ["O", 0.1596, 0.8748, 0.8019], ["O", 0.3389, 0.603, 0.6816], ["O", 0.02, 0.0491, 0.617], ["Y", 0.0429, 0.5805, 0.6158], ["O", 0.4495, 0.8353, 0.884], ["Y", 0.6942, 0.5898, 0.9131], ["Y", 0.0997, 0.0386, 0.7805], ["O", 0.1937, 0.2014, 0.6526], ["Si", 0.8329, 0.3724, 0.629], ["O", 0.7382, 0.569, 0.5339], ["O", 0.8606, 0.8908, 0.5716], ["O", 0.189, 0.8628, 0.8899], ["Si", 0.4653, 0.6118, 0.7018], ["O", 0.4018, 0.8187, 0.802], ["O", 0.6484, 0.8028, 0.9144], ["O", 0.2589, 0.3251, 0.7225], ["Y", 0.8769, 0.2241, 0.7643], ["O", 0.479, 0.7384, 0.7182], ["O", 0.3585, 0.3226, 0.7949], ["O", 0.7853, 0.9582, 0.8587], ["O", 0.1367, 0.6847, 0.7268], ["O", 0.3876, 0.5947, 0.5674], ["Y", 0.295, 0.0543, 0.5211], ["O", 0.7528, 0.7162, 0.6158], ["O", 0.811, 0.0103, 0.6541], ["O", 0.8829, 0.8562, 0.9825], ["Y", 0.8248, 0.9676, 0.5159], ["Y", 0.4415, 0.4721, 0.8975], ["O", 0.5195, 0.6417, 0.9033], ["O", 0.0129, 0.162, 0.7256], ["Y", 0.7432, 0.5847, 0.66], ["Y", 0.1348, 0.0469, 0.9095], ["O", 0.0155, 0.7205, 0.6513], ["O", 0.9925, 0.7001, 0.5657], ["Y", 0.195, 0.3401, 0.9277], ["O", 0.8733, 0.1321, 0.5291], ["Y", 0.279, 0.5395, 0.5175], ["O", 0.6369, 0.9727, 0.799], ["O", 0.4228, 0.9146, 0.4739], ["Y", 0.1767, 0.2854, 0.592], ["Y", 0.2133, 0.7014, 0.9205], ["O", 0.396, 0.0722, 0.8534], ["Y", 0.9755, 0.0221, 0.6845], ["O", 0.9236, 0.2885, 0.6472]]}, "structure_after_r2scan": {"lattice_angstrom": [[12.272, 0.0, 0.0], [0.0, 12.272, 0.0], [0.0, 0.0, 33.865]], "sites_fractional": [["Ga", 0.0804, 0.9844, 0.4634], ["Ga", 0.2468, 0.2201, 0.4519], ["Ga", 0.0066, 0.5043, 0.4684], ["Ga", 0.3037, 0.8181, 0.4645], ["Ga", 0.5076, 0.0005, 0.4373], ["Ga", 0.6894, 0.1948, 0.455], ["Ga", 0.5085, 0.5242, 0.4458], ["Ga", 0.7091, 0.7225, 0.4575], ["Sb", 0.126, 0.3763, 0.4155], ["Sb", 0.3699, 0.1224, 0.3995], ["Sb", 0.1378, 0.8633, 0.4047], ["Sb", 0.3662, 0.6429, 0.4098], ["Sb", 0.6203, 0.3679, 0.4081], ["Sb", 0.8708, 0.1141, 0.4175], ["Sb", 0.633, 0.862, 0.4021], ["Sb", 0.8731, 0.6194, 0.4175], ["Ga", 0.9931, 0.2472, 0.368], ["Ga", 0.2446, 0.9936, 0.3587], ["Ga", 0.9925, 0.7442, 0.365], ["Ga", 0.2496, 0.5022, 0.3653], ["Ga", 0.4999, 0.2542, 0.36], ["Ga", 0.7567, 0.0028, 0.3634], ["Ga", 0.4959, 0.7459, 0.3607], ["Ga", 0.7522, 0.4981, 0.3653], ["Sb", 0.125, 0.125, 0.3171], ["Sb", 0.375, 0.375, 0.3171], ["Sb", 0.125, 0.625, 0.3171], ["Sb", 0.375, 0.875, 0.3171], ["Sb", 0.625, 0.125, 0.3171], ["Sb", 0.875, 0.375, 0.3171], ["Sb", 0.625, 0.625, 0.3171], ["Sb", 0.875, 0.875, 0.3171], ["Ga", 0.0, 0.0, 0.2718], ["Ga", 0.25, 0.25, 0.2718], ["Ga", 0.0, 0.5, 0.2718], ["Ga", 0.25, 0.75, 0.2718], ["Ga", 0.5, 0.0, 0.2718], ["Ga", 0.75, 0.25, 0.2718], ["Ga", 0.5, 0.5, 0.2718], ["Ga", 0.75, 0.75, 0.2718], ["Sb", 0.125, 0.375, 0.2265], ["Sb", 0.375, 0.125, 0.2265], ["Sb", 0.125, 0.875, 0.2265], ["Sb", 0.375, 0.625, 0.2265], ["Sb", 0.625, 0.375, 0.2265], ["Sb", 0.875, 0.125, 0.2265], ["Sb", 0.625, 0.875, 0.2265], ["Sb", 0.875, 0.625, 0.2265], ["Ga", 0.0, 0.25, 0.1812], ["Ga", 0.25, 0.0, 0.1812], ["Ga", 0.0, 0.75, 0.1812], ["Ga", 0.25, 0.5, 0.1812], ["Ga", 0.5, 0.25, 0.1812], ["Ga", 0.75, 0.0, 0.1812], ["Ga", 0.5, 0.75, 0.1812], ["Ga", 0.75, 0.5, 0.1812], ["Sb", 0.125, 0.125, 0.1359], ["Sb", 0.375, 0.375, 0.1359], ["Sb", 0.125, 0.625, 0.1359], ["Sb", 0.375, 0.875, 0.1359], ["Sb", 0.625, 0.125, 0.1359], ["Sb", 0.875, 0.375, 0.1359], ["Sb", 0.625, 0.625, 0.1359], ["Sb", 0.875, 0.875, 0.1359], ["Ga", 0.0077, 0.993, 0.0917], ["Ga", 0.2498, 0.2507, 0.0909], ["Ga", 0.0003, 0.4992, 0.0907], ["Ga", 0.2494, 0.752, 0.0888], ["Ga", 0.5005, 0.001, 0.0888], ["Ga", 0.7425, 0.2564, 0.0891], ["Ga", 0.5047, 0.4949, 0.0892], ["Ga", 0.7497, 0.7526, 0.0915], ["Sb", 0.1322, 0.3822, 0.043], ["Sb", 0.3742, 0.1342, 0.0439], ["Sb", 0.1284, 0.8785, 0.0412], ["Sb", 0.3803, 0.6232, 0.0446], ["Sb", 0.6276, 0.3806, 0.0375], ["Sb", 0.876, 0.1191, 0.0492], ["Sb", 0.6323, 0.8762, 0.0436], ["Sb", 0.8843, 0.6349, 0.0483], ["Ga", 0.0388, 0.2079, 0.0136], ["Ga", 0.2303, 0.0328, 0.9983], ["Ga", 0.9901, 0.7609, 0.9967], ["Ga", 0.2783, 0.4904, 0.9954], ["Ga", 0.4605, 0.2851, 0.9957], ["Ga", 0.7963, 0.9676, 0.0027], ["Ga", 0.5355, 0.7196, 0.0026], ["Ga", 0.7492, 0.5404, 0.0006], ["O", 0.4319, 0.2071, 0.7362], ["Y", 0.1956, 0.7616, 0.669], ["O", 0.9238, 0.4004, 0.4959], ["O", 0.375, 0.0608, 0.6492], ["Si", 0.3188, 0.2533, 0.7568], ["Y", 0.2991, 0.9252, 0.8432], ["O", 0.3597, 0.3778, 0.9711], ["O", 0.9308, 0.0807, 0.8028], ["Si", 0.0236, 0.3195, 0.8575], ["O", 0.5919, 0.6339, 0.4709], ["O", 0.1067, 0.9183, 0.6627], ["O", 0.976, 0.9703, 0.895], ["O", 0.6192, 0.7443, 0.8235], ["O", 0.8097, 0.5409, 0.8676], ["Y", 0.8187, 0.7055, 0.5557], ["O", 0.407, 0.3632, 0.6352], ["O", 0.5797, 0.949, 0.645], ["Y", 0.0813, 0.3085, 0.6867], ["O", 0.8246, 0.5325, 0.9534], ["O", 0.7585, 0.2192, 0.885], ["O", 0.774, 0.0357, 0.9553], ["O", 0.3449, 0.2162, 0.4936], ["Y", 0.5524, 0.5904, 0.5361], ["Y", 0.9566, 0.582, 0.9095], ["Y", 0.2138, 0.0198, 0.6232], ["O", 0.6233, 0.2759, 0.8046], ["Y", 0.4279, 0.9074, 0.6832], ["O", 0.5055, 0.2167, 0.5713], ["Y", 0.2328, 0.5203, 0.732], ["O", 0.5476, 0.9856, 0.7262], ["O", 0.5776, 0.0418, 0.9051], ["Y", 0.6615, 0.0699, 0.6854], ["O", 0.9084, 0.3035, 0.8331], ["Y", 0.7278, 0.3753, 0.85], ["Y", 0.8226, 0.9317, 0.7878], ["O", 0.8727, 0.3808, 0.7374], ["Y", 0.5272, 0.4245, 0.7854], ["O", 0.1044, 0.5882, 0.4962], ["O", 0.328, 0.8479, 0.6336], ["O", 0.8788, 0.5811, 0.7017], ["O", 0.1635, 0.8715, 0.5726], ["O", 0.2421, 0.1549, 0.7732], ["O", 0.683, 0.4992, 0.8007], ["Y", 0.78, 0.6415, 0.8111], ["Y", 0.5555, 0.8952, 0.5212], ["Y", 0.9947, 0.2358, 0.5014], ["O", 0.9849, 0.9082, 0.4965], ["O", 0.6045, 0.073, 0.4716], ["O", 0.5622, 0.5777, 0.6702], ["O", 0.8903, 0.7399, 0.891], ["O", 0.0456, 0.4236, 0.8881], ["O", 0.1194, 0.1333, 0.978], ["O", 0.6338, 0.6234, 0.9801], ["Y", 0.3728, 0.2251, 0.6724], ["O", 0.9263, 0.578, 0.7734], ["O", 0.4673, 0.5014, 0.8366], ["Si", 0.5181, 0.7706, 0.9177], ["O", 0.5881, 0.4231, 0.5583], ["O", 0.2912, 0.3836, 0.8792], ["O", 0.0513, 0.6963, 0.9539], ["Y", 0.9102, 0.1628, 0.5914], ["Y", 0.607, 0.9253, 0.8587], ["O", 0.4119, 0.9591, 0.5558], ["O", 0.1328, 0.1293, 0.4773], ["O", 0.7232, 0.4039, 0.6526], ["O", 0.8775, 0.4949, 0.6145], ["O", 0.7359, 0.129, 0.7427], ["O", 0.125, 0.3302, 0.827], ["Y", 0.2717, 0.2147, 0.8415], ["Y", 0.6688, 0.162, 0.9332], ["O", 0.0354, 0.2139, 0.888], ["O", 0.4612, 0.7816, 0.9603], ["Y", 0.5759, 0.1263, 0.7743], ["O", 0.5645, 0.1855, 0.6519], ["O", 0.316, 0.6163, 0.8782], ["O", 0.7847, 0.3063, 0.5894], ["O", 0.0971, 0.6482, 0.8723], ["Y", 0.8245, 0.8834, 0.9172], ["Y", 0.1042, 0.7762, 0.52], ["O", 0.6547, 0.985, 0.5633], ["O", 0.1457, 0.4322, 0.6381], ["O", 0.0605, 0.4635, 0.7233], ["Y", 0.4957, 0.3046, 0.5182], ["O", 0.1665, 0.0629, 0.8431], ["Y", 0.5747, 0.3345, 0.6158], ["Y", 0.3435, 0.7763, 0.576], ["Y", 0.1991, 0.5135, 0.8441], ["Y", 0.7196, 0.8913, 0.6143], ["O", 0.4415, 0.4773, 0.4938], ["O", 0.6672, 0.2874, 0.4972], ["O", 0.9222, 0.7896, 0.8045], ["O", 0.2831, 0.7295, 0.5105], ["O", 0.2833, 0.8651, 0.7157], ["O", 0.216, 0.5228, 0.9478], ["O", 0.5302, 0.7591, 0.5562], ["Si", 0.9325, 0.4969, 0.7349], ["O", 0.0303, 0.2627, 0.5614], ["O", 0.2611, 0.1855, 0.908], ["O", 0.241, 0.128, 0.5726], ["Y", 0.3127, 0.5114, 0.6181], ["Y", 0.013, 0.8592, 0.6066], ["Y", 0.0288, 0.8137, 0.8559], ["O", 0.5032, 0.2082, 0.9523], ["O", 0.453, 0.5321, 0.7391], ["Y", 0.4528, 0.6769, 0.8383], ["Y", 0.5805, 0.8267, 0.7631], ["O", 0.2532, 0.5906, 0.7895], ["O", 0.6159, 0.4325, 0.8996], ["O", 0.2503, 0.4236, 0.5613], ["Y", 0.2522, 0.7696, 0.7659], ["O", 0.961, 0.9253, 0.7386], ["O", 0.2047, 0.9208, 0.4897], ["Y", 0.7645, 0.3996, 0.5329], ["O", 0.7526, 0.7875, 0.7535], ["Y", 0.5034, 0.0616, 0.6001], ["O", 0.2782, 0.9919, 0.9498], ["Y", 0.4096, 0.0838, 0.9193], ["Y", 0.9549, 0.7389, 0.7386], ["Y", 0.8878, 0.1131, 0.865], ["O", 0.2076, 0.6562, 0.6107], ["O", 0.7324, 0.8091, 0.5029], ["O", 0.156, 0.8767, 0.802], ["O", 0.3383, 0.6035, 0.6819], ["O", 0.0187, 0.0494, 0.6163], ["Y", 0.043, 0.5825, 0.6158], ["O", 0.4492, 0.8356, 0.8834], ["Y", 0.6917, 0.5876, 0.9138], ["Y", 0.0979, 0.0409, 0.781], ["O", 0.1939, 0.2015, 0.6521], ["Si", 0.8336, 0.3746, 0.6278], ["O", 0.7378, 0.5704, 0.5317], ["O", 0.8601, 0.8888, 0.5715], ["O", 0.188, 0.863, 0.8889], ["Si", 0.4661, 0.6124, 0.7007], ["O", 0.3985, 0.8169, 0.8013], ["O", 0.6473, 0.8045, 0.9137], ["O", 0.2583, 0.3266, 0.722], ["Y", 0.8742, 0.2255, 0.7642], ["O", 0.4878, 0.7398, 0.7144], ["O", 0.3572, 0.3245, 0.7946], ["O", 0.7831, 0.9599, 0.8577], ["O", 0.1338, 0.6851, 0.7263], ["O", 0.3879, 0.5956, 0.5667], ["Y", 0.2944, 0.054, 0.5207], ["O", 0.7516, 0.7144, 0.6153], ["O", 0.8097, 0.0059, 0.655], ["O", 0.8792, 0.8551, 0.9811], ["Y", 0.8246, 0.9679, 0.5166], ["Y", 0.4387, 0.4731, 0.8979], ["O", 0.5183, 0.6425, 0.9034], ["O", 0.0099, 0.1648, 0.7247], ["Y", 0.741, 0.5841, 0.6598], ["Y", 0.1332, 0.047, 0.9092], ["O", 0.0164, 0.7236, 0.6505], ["O", 0.993, 0.7003, 0.5654], ["Y", 0.1942, 0.3401, 0.9279], ["O", 0.8755, 0.1336, 0.5281], ["Y", 0.2793, 0.541, 0.5169], ["O", 0.6343, 0.9734, 0.7984], ["O", 0.4241, 0.9125, 0.4726], ["Y", 0.1814, 0.2874, 0.5919], ["Y", 0.2102, 0.7014, 0.92], ["O", 0.3953, 0.0725, 0.8528], ["Y", 0.9743, 0.0235, 0.6845], ["O", 0.9261, 0.2921, 0.6457]]}, "definitions": "The barrier for holes is the channel's valence edge less the insulator's, and that for electrons is the insulator's conduction edge less the channel's. By our own rule, the glass's valence edge passes over one filled level for every 20 anions, which in oxides usually puts it 0.2 to 0.7 eV under the highest, and with nitrogen can put it further. Its conduction edge passes over up to as many empty levels that are spread over fewer than ten atoms.", "run_times": ["r²SCAN and HSE06 on the channel's crystal in our DFT code (8 atoms): 64 s on 16 vCPUs (AMD EPYC).", "melt, quench and vibrations of the glass with PET-MAD, 6 runs (102 atoms): 940 to 2,115 s each on 4 vCPUs (AMD EPYC, Intel Xeon).", "r²SCAN relaxation of the glass in our DFT code, 6 runs (102 atoms): 167 to 469 s each on 16 vCPUs (AMD EPYC, Intel Xeon).", "levels of the glass in our DFT code, once with HSE06 and twice with dielectric-dependent PBE0, 6 runs (102 atoms): 212 to 444 s each on 16 vCPUs (AMD EPYC, Intel Xeon).", "melt and quench of the insulator on the channel with PET-MAD, 10 runs (253 atoms): 1,223 to 1,869 s each on 16 vCPUs (AMD EPYC).", "r²SCAN relaxation of the stack in our DFT code, 10 runs (253 atoms): 307 to 991 s each on 16 vCPUs (AMD EPYC, Intel Xeon)."]}